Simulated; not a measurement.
{"formula": "RbAg3Cd(CN)6", "space_group": "P312", "property": "band gap", "method": {"name": "HSE06, without phonons or spin–orbit coupling, but for the values that name the coupling", "program": "dft", "known_error": "In our tests on 80 compounds of Cu or Ag, HSE06 missed the measured gap by 0.35 eV on average, and was usually too narrow."}, "values": {"band_gap_eV": 3.77, "gap_type": "direct", "valence_top_at": "Γ", "conduction_bottom_at": "Γ", "least_direct_gap_eV": 3.77, "band_gap_with_spin_orbit_eV": 3.73}, "structure": {"cell": {"a": 7.054, "c": 8.305}, "sites": [["Rb", "1a", 0, 0, 0], ["Ag", "3k", 0.8179, 0.1821, 0.5], ["Cd", "1c", "1/3", "2/3", 0], ["C", "6l", 0.3496, 0.0219, 0.7085], ["N", "6l", 0.0708, 0.4073, 0.8271]], "relaxed_in": "r²SCAN", "starting_structure": "a calculated one from the Materials Project"}, "ground_state": {"method": "r²SCAN", "program": "dft", "energy_above_hull_meV_per_atom": 313, "band_gap_eV": 2.9, "magnetic_order": "none"}, "notes_on_the_results": {"notes": ["The gap with spin–orbit coupling is HSE06's, less the 0.04 eV that the coupling takes from the gap in r²SCAN on this structure."]}, "run_times": {"this_property": ["HSE06 single point with band energies (17 atoms, 48 k-points, bands at 2 k-points): 42 s on 16 vCPUs (AMD EPYC).", "r²SCAN+SOC single point with band energies (17 atoms, 48 k-points, with a search for the band edges over many further k-points): 42 s on 16 vCPUs (AMD EPYC).", "Together these used 22 vCPU-minutes.", "Of these, the runs added for a study of the band edges with spin–orbit coupling (methods run: r²SCAN+SOC) used 11 vCPU-minutes.", "A calculation may also rest on runs that weren't added for it."]}}